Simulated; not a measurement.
{"series": "Ni through sheets with no defect", "what_changes": "the sheet", "about": "These values are gathered from the members' own records, and the series may have further members that aren't given here. A pair of members is compared in the methods that have both. The methods disagree on it if two put it in opposite orders, each by more than any stated margin, and it's otherwise too close to tell if one is within that margin. Signs are counted likewise. A percentage is null where the mean size is within the margin. Agreement between methods doesn't show that they're right.", "quantities": [{"quantity": "the barrier for one neutral atom to pass through, from where it lands on the upper face (0 where it falls into the opening; a low one can hide a deep trap, as it leaves out the energy to get away), in eV", "methods_and_checks": ["Plane-wave PAW DFT in our DFT code, on a neutral, free-standing sheet. r²SCAN+rVV10 (in TaS₂ and NbS₂, rev-vdW-DF2) relaxed the minima and paths, which the learned potential PET-MAD-S 1.6 proposed, and the other functionals are single points at its structures. The barriers are unchecked, as we found no measured one for a metal's passage through a known opening. Against related measurements, mostly on supported sheets or bulk crystals, r²SCAN+rVV10 missed two of our marks. Taking a top under the free atom's energy plus 0.3 eV as passable, it gave 4 of 5 reported outcomes (3 of them inferred with DFT's help), but not the only one that was blocked, Au at bilayer silica. For K on graphene it gave a binding 46% (0.46 eV) stronger, and a height just over 7% lower, than those on graphite, against marks of 25% and 7%. It met our marks on 6 bond lengths in graphene's holes (1.2% off on average; 4 are EXAFS fits of N-doped carbon powders) and on adatoms' sites and magnetism (5 of 6 right, but not Co's site). The search can miss a lower path or minimum. A second one, with other random starts and twice the effort, moved 5 of 58 random cases' barriers by over 0.1 eV: one down by 0.4 eV (53%), and four up by 8 to 14%. Another learned potential led DFT to a barrier over 0.1 eV lower in 2 of 27 (by 4 to 5%), and to such a deeper minimum in 1 of 28 (by 7% of its binding). Cells about twice as large moved 10 barriers by 0.05 eV on average (1.5% of their mean, but 45% of the smallest), and their binding energies by up to 7%, though the cases that depend most on the k-mesh weren't among them. In 4 cases VASP, on the same structures, differed by up to 0.02 eV in the barrier (at most 8%) and up to 0.13 eV in the binding energy (29% of that one)."], "members": [{"member": "graphene", "r²SCAN+rVV10": 8.36, "HSE06+rVV10": 9.19, "rev-vdW-DF2": 8.19, "RPBE": 7.92}, {"member": "monolayer 1H-MoSe₂", "r²SCAN+rVV10": 1.43, "HSE06+rVV10": 1.38, "rev-vdW-DF2": 1.44, "RPBE": 1.7}, {"member": "monolayer 1H-MoS₂", "r²SCAN+rVV10": 3.55, "HSE06+rVV10": 3.45, "rev-vdW-DF2": 3.55, "RPBE": 3.85}, {"member": "monolayer 1H-MoTe₂", "r²SCAN+rVV10": 0.33, "HSE06+rVV10": 0.28, "rev-vdW-DF2": 0.3, "RPBE": 0.29}, {"member": "monolayer 1H-NbS₂", "rev-vdW-DF2": 2.43, "r²SCAN+rVV10": 2.78, "RPBE": 2.41}, {"member": "monolayer 1H-TaS₂", "note": "In rev-vdW-DF2 the cell's moment is 0 μB at the upper landing and 1 at the top, so the barrier assumes that the spin changes freely on the way.", "rev-vdW-DF2": 2.66, "r²SCAN+rVV10": 2.83, "RPBE": 2.83}, {"member": "monolayer 1H-WSe₂", "r²SCAN+rVV10": 1.43, "HSE06+rVV10": 1.49, "rev-vdW-DF2": 1.48, "RPBE": 1.76}, {"member": "monolayer 1H-WS₂", "r²SCAN+rVV10": 3.83, "HSE06+rVV10": 3.84, "rev-vdW-DF2": 3.88, "RPBE": 4.21}, {"member": "monolayer 1T-HfSe₂", "note": "The finer k-mesh moved r²SCAN+rVV10's barrier from 1.53 to 1.80 eV, so it probably depends on the cell's size too.", "r²SCAN+rVV10": 1.8, "HSE06+rVV10": 1.94, "rev-vdW-DF2": 1.54, "RPBE": 1.68}, {"member": "monolayer 1T-HfS₂", "r²SCAN+rVV10": 2.61, "HSE06+rVV10": 2.63, "rev-vdW-DF2": 2.37, "RPBE": 2.5}, {"member": "monolayer 1T-PtSe₂", "note": "The finer k-mesh moved r²SCAN+rVV10's barrier from 0.91 to 1.23 eV, so it probably depends on the cell's size too.", "r²SCAN+rVV10": 1.23, "HSE06+rVV10": 0.8, "rev-vdW-DF2": 1.28, "RPBE": 1.27}, {"member": "monolayer 1T-PtS₂", "note": "The finer k-mesh moved r²SCAN+rVV10's barrier from 1.89 to 2.19 eV, so it probably depends on the cell's size too.", "r²SCAN+rVV10": 2.19, "HSE06+rVV10": 1.87, "rev-vdW-DF2": 2.39, "RPBE": 2.47}, {"member": "monolayer 1T-SnS₂", "r²SCAN+rVV10": 2.2, "HSE06+rVV10": 2.01, "rev-vdW-DF2": 2.12, "RPBE": 2.17}, {"member": "monolayer 1T-TiS₂", "r²SCAN+rVV10": 2.14, "HSE06+rVV10": 2.07, "rev-vdW-DF2": 1.97, "RPBE": 2.05}, {"member": "monolayer 1T-ZrS₂", "r²SCAN+rVV10": 2.54, "HSE06+rVV10": 2.49, "rev-vdW-DF2": 2.3, "RPBE": 2.35}, {"member": "monolayer GaS", "note": "A trap lies on the path, out of which the atom has to climb about 1.8 eV in r²SCAN+rVV10, more than the barrier from above.", "r²SCAN+rVV10": 0.85, "HSE06+rVV10": 0.78, "rev-vdW-DF2": 0.79, "RPBE": 0.83}, {"member": "monolayer GaSe", "note": "A trap lies on the path, out of which the atom has to climb about 1.5 eV in r²SCAN+rVV10, more than the barrier from above.", "r²SCAN+rVV10": 0.66, "HSE06+rVV10": 0.64, "rev-vdW-DF2": 0.59, "RPBE": 0.61}, {"member": "monolayer InSe", "note": "A trap lies on the path, out of which the atom has to climb about 1.4 eV in r²SCAN+rVV10, more than the barrier from above.", "r²SCAN+rVV10": 0.85, "HSE06+rVV10": 0.81, "rev-vdW-DF2": 0.78, "RPBE": 0.87}, {"member": "monolayer h-BN", "r²SCAN+rVV10": 5.18, "HSE06+rVV10": 5.88, "rev-vdW-DF2": 5.16, "RPBE": 4.95}], "agreement": {"margin": 0.1, "all methods": {"on_each_member's_sign": {"agree": 19, "disagree": 0}, "on_each_pair's_order": {"agree": 153, "disagree": 3, "too_close_to_tell": 15}}, "rev-vdW-DF2 against r²SCAN+rVV10": {"on_each_member's_sign": {"agree": 19, "disagree": 0}, "on_each_pair's_order": {"agree": 158, "disagree": 0, "too_close_to_tell": 13}, "mean_difference": -0.0826, "mean_absolute_difference_as_percent_of_the_mean_size": 4.9, "mean_absolute_difference_in_changes_between_members_as_percent_of_their_mean_size": 8.1}, "RPBE against r²SCAN+rVV10": {"on_each_member's_sign": {"agree": 19, "disagree": 0}, "on_each_pair's_order": {"agree": 157, "disagree": 1, "too_close_to_tell": 13}, "mean_difference": -0.00368, "mean_absolute_difference_as_percent_of_the_mean_size": 7.1, "mean_absolute_difference_in_changes_between_members_as_percent_of_their_mean_size": 13.7}, "HSE06+rVV10 against r²SCAN+rVV10": {"on_each_member's_sign": {"agree": 17, "disagree": 0}, "on_each_pair's_order": {"agree": 126, "disagree": 0, "too_close_to_tell": 10}, "mean_difference": 0.0218, "mean_absolute_difference_as_percent_of_the_mean_size": 7.6, "mean_absolute_difference_in_changes_between_members_as_percent_of_their_mean_size": 15.0}}}, {"quantity": "the atom's binding energy in the deepest minimum that was found at the opening with the sheet's atoms in their places, from the free atom (positive where it binds), in eV", "methods_and_checks": ["Plane-wave PAW DFT in our DFT code, on a neutral, free-standing sheet. r²SCAN+rVV10 (in TaS₂ and NbS₂, rev-vdW-DF2) relaxed the minima and paths, which the learned potential PET-MAD-S 1.6 proposed, and the other functionals are single points at its structures. The barriers are unchecked, as we found no measured one for a metal's passage through a known opening. Against related measurements, mostly on supported sheets or bulk crystals, r²SCAN+rVV10 missed two of our marks. Taking a top under the free atom's energy plus 0.3 eV as passable, it gave 4 of 5 reported outcomes (3 of them inferred with DFT's help), but not the only one that was blocked, Au at bilayer silica. For K on graphene it gave a binding 46% (0.46 eV) stronger, and a height just over 7% lower, than those on graphite, against marks of 25% and 7%. It met our marks on 6 bond lengths in graphene's holes (1.2% off on average; 4 are EXAFS fits of N-doped carbon powders) and on adatoms' sites and magnetism (5 of 6 right, but not Co's site). The search can miss a lower path or minimum. A second one, with other random starts and twice the effort, moved 5 of 58 random cases' barriers by over 0.1 eV: one down by 0.4 eV (53%), and four up by 8 to 14%. Another learned potential led DFT to a barrier over 0.1 eV lower in 2 of 27 (by 4 to 5%), and to such a deeper minimum in 1 of 28 (by 7% of its binding). Cells about twice as large moved 10 barriers by 0.05 eV on average (1.5% of their mean, but 45% of the smallest), and their binding energies by up to 7%, though the cases that depend most on the k-mesh weren't among them. In 4 cases VASP, on the same structures, differed by up to 0.02 eV in the barrier (at most 8%) and up to 0.13 eV in the binding energy (29% of that one)."], "members": [{"member": "graphene", "r²SCAN+rVV10": 1.19, "HSE06+rVV10": 0.57, "rev-vdW-DF2": 1.51, "RPBE": 0.75}, {"member": "monolayer 1H-MoSe₂", "r²SCAN+rVV10": 2.85, "HSE06+rVV10": 1.97, "rev-vdW-DF2": 3.01, "RPBE": 2.26}, {"member": "monolayer 1H-MoS₂", "r²SCAN+rVV10": 3.27, "HSE06+rVV10": 2.31, "rev-vdW-DF2": 3.42, "RPBE": 2.65}, {"member": "monolayer 1H-MoTe₂", "r²SCAN+rVV10": 3.95, "HSE06+rVV10": 3.1, "rev-vdW-DF2": 4.03, "RPBE": 3.11}, {"member": "monolayer 1H-NbS₂", "rev-vdW-DF2": 4.58, "r²SCAN+rVV10": 4.17, "RPBE": 3.72}, {"member": "monolayer 1H-TaS₂", "rev-vdW-DF2": 4.31, "r²SCAN+rVV10": 4.0, "RPBE": 3.45}, {"member": "monolayer 1H-WSe₂", "r²SCAN+rVV10": 2.6, "HSE06+rVV10": 1.78, "rev-vdW-DF2": 2.78, "RPBE": 2.01}, {"member": "monolayer 1H-WS₂", "r²SCAN+rVV10": 2.99, "HSE06+rVV10": 2.08, "rev-vdW-DF2": 3.16, "RPBE": 2.37}, {"member": "monolayer 1T-HfSe₂", "note": "The finer k-mesh moved r²SCAN+rVV10's barrier from 1.53 to 1.80 eV, so it probably depends on the cell's size too.", "r²SCAN+rVV10": 4.0, "HSE06+rVV10": 3.18, "rev-vdW-DF2": 4.26, "RPBE": 3.49}, {"member": "monolayer 1T-HfS₂", "r²SCAN+rVV10": 4.22, "HSE06+rVV10": 3.34, "rev-vdW-DF2": 4.44, "RPBE": 3.65}, {"member": "monolayer 1T-PtSe₂", "note": "The finer k-mesh moved r²SCAN+rVV10's barrier from 0.91 to 1.23 eV, so it probably depends on the cell's size too.", "r²SCAN+rVV10": 2.69, "HSE06+rVV10": 1.58, "rev-vdW-DF2": 2.85, "RPBE": 2.06}, {"member": "monolayer 1T-PtS₂", "note": "The finer k-mesh moved r²SCAN+rVV10's barrier from 1.89 to 2.19 eV, so it probably depends on the cell's size too.", "HSE06+rVV10": 1.8, "rev-vdW-DF2": 3.17, "RPBE": 2.44}, {"member": "monolayer 1T-SnS₂", "r²SCAN+rVV10": 4.37, "HSE06+rVV10": 3.33, "rev-vdW-DF2": 4.61, "RPBE": 3.8}, {"member": "monolayer 1T-TiS₂", "r²SCAN+rVV10": 4.63, "HSE06+rVV10": 3.53, "rev-vdW-DF2": 4.78, "RPBE": 4.0}, {"member": "monolayer 1T-ZrS₂", "r²SCAN+rVV10": 4.5, "HSE06+rVV10": 3.58, "rev-vdW-DF2": 4.71, "RPBE": 3.96}, {"member": "monolayer GaS", "r²SCAN+rVV10": 3.86, "HSE06+rVV10": 3.03, "rev-vdW-DF2": 3.92, "RPBE": 3.11}, {"member": "monolayer GaSe", "r²SCAN+rVV10": 3.93, "HSE06+rVV10": 3.13, "rev-vdW-DF2": 4.03, "RPBE": 3.25}, {"member": "monolayer InSe", "r²SCAN+rVV10": 3.74, "rev-vdW-DF2": 3.93, "RPBE": 3.2}, {"member": "monolayer h-BN", "r²SCAN+rVV10": 0.66, "HSE06+rVV10": 0.23, "rev-vdW-DF2": 1.11, "RPBE": 0.43}]}]}